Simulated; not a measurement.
{"formula": "Rb3CoO4", "space_group": "Imm2", "property": "effective masses", "method": {"name": "r²SCAN+U without spin–orbit coupling or phonons, as the bare bands' conductivity masses, averaged over each edge's carriers at 300 K", "program": "The DFT code and BoltzTraP2 26.3.1"}, "notes": ["A carrier's mass is the harmonic mean over directions.", "The distance to the next band is the least at one k-point, among the states within 0.1 eV of the edge.", "Coordinates of k are in the reciprocal axes of the conventional cell.", "The remaining notes are on the crystal's structure and ground state.", "In a compound of low-spin Fe, Co or Ni without moments, the gap in r²SCAN+U can be too wide as well as too narrow."], "caution": "Some of these results are doubtful; see the notes after them.", "values": {"electron_mass_mₑ": 5.3, "electron_masses_by_direction_mₑ": {"along b": 4.6, "along a": 5.0, "along c": 6.9}, "electron_density_of_states_mass_mₑ": 7.0, "effective_density_of_conduction_states_at_300_K_per_cm3": 4.6e+20, "conduction_bottom_at": "zone-boundary point k = (0, 1, 0)", "distance_to_the_next_conduction_band_eV": 0.16, "hole_mass_mₑ": 5.4, "hole_masses_by_direction_mₑ": {"along a": 3.0, "along b": 6.8, "along c": 12}, "hole_density_of_states_mass_mₑ": 5.4, "effective_density_of_valence_states_at_300_K_per_cm3": 3.1e+20, "valence_top_at": "zone-boundary point k = (0, 1, 0)", "distance_to_the_next_valence_band_eV": 0.14}, "structure": {"cell": {"a": 6.016, "b": 8.407, "c": 6.353}, "sites": [["Rb", "2a", 0, 0, 0], ["Rb", "4d", 0, 0.2393, 0.4743], ["Co", "2b", 0, 0.5, 0.0298], ["O", "4c", 0.2751, 0, 0.6875], ["O", "4d", 0, 0.3328, 0.8834]], "relaxed_in": "r²SCAN+U (U = 2.3 eV on Co)", "starting_structure": "a calculated one from the Alexandria database"}, "ground_state": {"method": "r²SCAN+U", "program": "dft", "energy_above_hull_meV_per_atom": 101, "magnetic_order": "none"}, "notes_on_the_results": {"notes": ["The gap of these bands, 1.61 eV, is well under HSE06's with spin–orbit coupling, 3.02, but HSE06 can overstate the gaps of such compounds, so either may be the nearer.", "The remaining notes are on the crystal's structure and ground state.", "The crystal's relaxation began in space group C2 with 8 atoms in the primitive cell, and ended within 0.03 Å of the higher symmetry of space group Imm2.", "Another structure of this formula, one built by analogy with a form of K₃CoO₄, in space group Pnma, lies 63 meV per atom below the crystal."], "on_the_method": {"known_error": "We have no test on bands as narrow as its electrons' and holes', whose masses depend strongly on the functional and the U, and whose real carriers often hop as small polarons."}}, "run_times": {"this_property": ["r²SCAN+U single point with band energies, 2 runs (8 atoms, 6×6×6 k-mesh): 22 s (bands at 10 k-points) and 35 s (bands at 100 k-points) on 4 vCPUs (Intel Xeon).", "r²SCAN+U single point with band energies, 3 runs (8 atoms, 6×6×6 k-mesh): from 10 s (bands at 320 k-points) to 13 s (bands at 278 k-points) on 16 vCPUs (AMD EPYC), summing to 34 s.", "BoltzTraP2, band interpolation and Boltzmann transport (8 atoms, 5 bands, 364 irreducible k-points): 8 s on 4 vCPUs (AMD EPYC).", "Together these used 13 vCPU-minutes."]}}